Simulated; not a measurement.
{"formula": "YbRhB4", "space_group": "Pbam", "property": "relaxed structure and formation energy", "method": {"name": "r²SCAN", "program": "our DFT code", "known_error": "On alloys and other crystals with few anions or none in our tests, it missed measured formation enthalpies by 0.05 eV per atom and volumes by 1.5% on average."}, "notes": ["A learned potential took the relaxation's first steps, and DFT finished it. No distortion of lower symmetry was looked for, except any that an order of spins or orbitals brings, so the crystal may be unstable against one.", "The values with spin–orbit coupling rest on a further run, with no atom moved. All the others leave it out. In our tests on six compounds, our DFT code and VASP differed by 0.01 eV per atom on average in the coupling's effect on the formation energy.", "The hull is built from a list of measured and predicted phases of these elements, in the same method. Most of those were relaxed by a learned potential and then loosely by DFT, which in a few left the potential's cell as it was.", "In our tests the cohesive energies of 22 transition metals missed by 0.4 eV per atom on average, and a compound carries its elements' errors in proportion.", "The states at the Fermi level are averaged over about 0.1 eV.", "A label such as B1 counts that element's sites, in the structure's order.", "The formation energy is relative to fcc Yb, fcc Rh and α-rhombohedral B.", "Our list of phases has no other structure of this formula, so none was compared.", "r²SCAN binds trivalent Yb too weakly, by about 0.6 eV for each Yb atom beyond its usual error, and divalent YbCl₂ by 0.4, in our tests against measurement. It also puts Yb's filled 4f levels too high, which narrows the gap of a compound of divalent Yb or closes it."], "caution": "Some of these results are doubtful; see the notes after them.", "structure": {"cell": {"a": 5.944, "b": 11.509, "c": 3.488}, "sites": [["Yb", "4g", 0.13, 0.1494, 0], ["Rh", "4g", 0.1415, 0.4065, 0], ["B", "4h", 0.0254, 0.6922, 0.5], ["B", "4h", 0.1131, 0.5471, 0.5], ["B", "4h", 0.1352, 0.9698, 0.5], ["B", "4h", 0.2095, 0.8137, 0.5]], "relaxed_in": "r²SCAN", "before_relaxation": {"source": "a calculated one from the Materials Project", "space_group": "Pbam", "cell": {"a": 5.949, "b": 11.517, "c": 3.533}, "sites": [["Yb", "4g", 0.1303, 0.1499, 0], ["Rh", "4g", 0.1419, 0.4067, 0], ["B", "4h", 0.0252, 0.6917, 0.5], ["B", "4h", 0.1123, 0.5468, 0.5], ["B", "4h", 0.136, 0.9701, 0.5], ["B", "4h", 0.2107, 0.8146, 0.5]]}}, "values": {"formation_energy_eV_per_atom": -0.614, "energy_above_hull_meV_per_atom": 0, "cohesive_energy_eV_per_atom": 5.99, "band_gap_eV": 0.0, "states_at_fermi_level_per_eV_per_atom": 0.43, "unenhanced_sommerfeld_coefficient_mJ_per_K2_per_mol_of_atoms": 1.02, "density_g_per_cm3": 8.89, "volume_Å3_per_atom": 9.94, "magnetic_order": "none", "formation_energy_with_spin_orbit_eV_per_atom": -0.629, "band_gap_with_spin_orbit_eV": 0.0, "states_at_fermi_level_with_spin_orbit_per_eV_per_atom": 0.71, "dimensions_of_bonding": 3, "is_polar": false, "nearest_neighbours_Å": {"B–B": 1.73, "Rh–B": 2.23, "Yb–B": 2.6}, "neighbours": {"Yb": "14 B at 2.60 to 2.74 Å, 4 Rh (1 at 2.96, 1 at 2.97 and 2 at 3.11 Å) and 2 Yb at 3.49 Å", "Rh": "10 B at 2.23 to 2.39 Å, 1 Rh at 2.73 Å and 4 Yb (1 at 2.96, 1 at 2.97 and 2 at 3.11 Å)", "B1": "3 B (1 at 1.75, 1 at 1.78 and 1 at 1.88 Å), 2 Rh at 2.31 Å and 4 Yb (2 at 2.69 and 2 at 2.73 Å)", "B2": "3 B (1 at 1.73, 1 at 1.74 and 1 at 1.75 Å), 4 Rh (2 at 2.37 and 2 at 2.39 Å) and 2 Yb at 2.60 Å", "B3": "3 B (1 at 1.74, 1 at 1.75 and 1 at 1.85 Å), 2 Rh at 2.31 Å and 4 Yb (2 at 2.71 and 2 at 2.72 Å)", "B4": "3 B (1 at 1.78, 1 at 1.85 and 1 at 1.88 Å), 2 Rh at 2.23 Å and 4 Yb (2 at 2.70 and 2 at 2.74 Å)"}, "lowest_mixture_of_other_formulas": [{"formula": "YbB6", "space_group": "Pm-3m", "share_of_atoms": 0.438, "formation_energy_eV_per_atom": -0.491, "structure_is_from": "the Materials Project"}, {"formula": "Yb3Rh8B6", "space_group": "Fmmm", "share_of_atoms": 0.354, "formation_energy_eV_per_atom": -0.75, "structure_is_by_analogy": true}, {"formula": "YbB4", "space_group": "P4/mbm", "share_of_atoms": 0.208, "formation_energy_eV_per_atom": -0.585, "structure_is_from": "the Materials Project"}], "energy_above_that_mixture_meV_per_atom": -12}, "notes_on_the_results": {"notes": ["The relaxed crystal is itself among the listed phases, one from the Materials Project, and the Materials Project or the COD lists a sample in its space group.", "No lower state came from starting with parallel or opposed spins.", "Spin–orbit coupling's change in the states at the Fermi level is so large that it may come from a sharp peak in the density of states, and is then unreliable."]}, "run_times": {"relaxation_and_ground_state": ["Our DFT code, r²SCAN single point, 3 runs (24 atoms): from 22 s (150 k-points, light settings) to 1.7 min (48 k-points, spin-polarised) on 4 vCPUs (AMD EPYC), summing to 2.6 min.", "Our DFT code, r²SCAN single point, 9 runs: from 22 s (24 atoms, 360 k-points) to 3.9 min (24 atoms, 150 k-points, spin-polarised, light settings) on 16 vCPUs (AMD EPYC), summing to 16 min.", "Our DFT code, r²SCAN relaxation (24 atoms, 162 k-points, 7 steps): 78 s on 16 vCPUs (AMD EPYC).", "Our DFT code, r²SCAN single point with band energies (24 atoms, 210 k-points, bands at 179 k-points): 38 s on 16 vCPUs (AMD EPYC).", "Our DFT code, r²SCAN single point with density of states (24 atoms, 135 k-points, 1,080-point k-mesh for the density of states): 29 s on 16 vCPUs (AMD EPYC).", "Our DFT code, r²SCAN+SOC single point with density of states (24 atoms, 135 k-points, 1,080-point k-mesh for the density of states): 9.4 min on 16 vCPUs (AMD EPYC).", "Together these used 7.7 vCPU-hours."]}}